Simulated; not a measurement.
{"formula": "VO2", "space_group": "P2_1/c", "property": "relaxed structure and formation energy", "method": {"name": "r²SCAN+U (U = 1 eV on V)", "program": "dft", "known_error": "On oxides and halides with a U in our tests, it missed measured formation enthalpies by 0.03 eV per atom and volumes by 1% on average. Its competing phases and elements may have used one too. Put on one zero, their energies agreed within 0.13 meV per atom in nine of ten, but about one magnetic run in fifty ended in another state."}, "notes": ["The hull is built from a list of measured and predicted phases of these elements, in the same method. Most of those were relaxed by a learned potential and then loosely by DFT, which in a few left the potential's cell as it was.", "The energies of the metals with a U, and of O₂, F₂ and Cl₂, each have a shift that is fitted to measured formation enthalpies.", "A label such as O1 counts that element's sites, in the structure's order.", "The formation energy is relative to V's fitted energy and O₂'s fitted energy.", "A real form can lie above another if it is made at high pressure or temperature. DFT can also misrank two forms, as r²SCAN puts rutile above anatase, and hcp Co above bcc.", "In our tests on six oxides and oxyhalides of Ti or V with one d electron, the gap in r²SCAN with a U was 0.1 to 0.7 eV too narrow in three, but about 0.8 too wide in the three whose measured gaps are only 0.1 to 0.2 eV.", "r²SCAN+U can choose the wrong magnetic order, or give one to a crystal that really has none.", "A U can give moments to a compound with one d electron that really has none, as it does the metal SrVO₃, and VO₂, whose ions really pair."], "caution": "Some of these results are doubtful; see the notes after them.", "structure": {"cell": {"a": 5.362, "b": 4.457, "c": 5.35, "beta": 111.94}, "sites": [["V", "4e", 0.2482, 0.01, 0.2364], ["O", "4e", 0.1021, 0.7019, 0.4053], ["O", "4e", 0.4017, 0.2005, 0.6085]], "relaxed_in": "r²SCAN+U (U = 1 eV on V)", "before_relaxation": {"source": "a measured one from the Crystallography Open Database", "space_group": "P2_1/c", "cell": {"a": 5.356, "b": 4.525, "c": 5.382, "beta": 115.22}, "sites": [["V", "4e", 0.2389, 0.0202, 0.2124], ["O", "4e", 0.1043, 0.7122, 0.3988], ["O", "4e", 0.4058, 0.207, 0.604]]}}, "values": {"formation_energy_eV_per_atom": -2.456, "energy_above_hull_meV_per_atom": 9, "band_gap_eV": 0.51, "gap_is_direct": false, "least_direct_gap_eV": 0.72, "density_g_per_cm3": 4.64, "volume_Å3_per_atom": 9.88, "magnetic_order": "ferromagnetic", "kind_of_order_is_decided_in_this_method": false, "net_moment_μB_per_formula_unit": 1.0, "dimensions_of_bonding": 3, "is_polar": false, "nearest_neighbours_Å": {"V–O": 1.8}, "neighbours": {"V": "6 O at 1.80 to 2.03 Å [VO₆ octahedron, uneven bonds, angles 79 to 100°]", "O1": "3 V (1 at 1.90, 1 at 1.94 and 1 at 1.96 Å)", "O2": "3 V (1 at 1.80, 1 at 1.98 and 1 at 2.03 Å)"}, "shortest_distances_of_other_pairs_Å": {"V–V": 2.91}, "lowest_mixture_of_other_formulas": [{"formula": "V8O15", "space_group": "P-1", "share_of_atoms": 0.548, "formation_energy_eV_per_atom": -2.483, "structure_is_from": "the Materials Project"}, {"formula": "V6O13", "space_group": "C2/m", "share_of_atoms": 0.452, "formation_energy_eV_per_atom": -2.405, "structure_is_from": "the Materials Project"}], "energy_above_that_mixture_meV_per_atom": -9}, "measured": ["Measured at an unlisted temperature: a = 5.356 Å, b = 4.525 Å, c = 5.382 Å and β = 115.22° (Scientific Reports 12, 14767, 2022; COD 3000344). The relaxed volume is 0.5% larger. In the measured cell, the relaxed fractional coordinates put every atom within 0.13 Å of its measured place.", "The measured enthalpy of formation is −2.466 eV per atom, at room temperature, taken here to be of the form with space group P2_1/c (quoted by Friedrich et al., arXiv:1811.08952, 2018).", "The measured band gap is about 0.6 eV, at an unstated temperature, taken here to be of the form with space group P2_1/c (quoted by Huffman et al., arXiv:1307.6022, 2013).", "Measurements find no magnetic order, down to 10 K, by magnetic susceptibility, on a polycrystal (Zhang et al., Scientific Reports, 2018).", "The measured bulk modulus is 194 GPa, at room temperature, by x-ray diffraction under pressure, on a single crystal (Bouvier et al., arXiv:2309.12020, 2023).", "The measured slope of the bulk modulus with pressure is 7 ± 1, at room temperature, by x-ray diffraction under pressure, on a single crystal (Bouvier et al., arXiv:2309.12020, 2023).", "The measured pressure of the first change of structure is 13.9 GPa, to an isostructural monoclinic phase, M1′, at room temperature, by Raman spectroscopy and x-ray diffraction, on a single crystal (Bouvier et al., arXiv:2309.12020, 2023).", "A measured enthalpy of formation is usually for about 298 K, and from the elements in their standard states. It includes zero-point motion and the heat that the compound and its elements take up from 0 K, which a calculated formation energy leaves out.", "A measured gap includes the effects of vibrations and of spin–orbit coupling, which usually narrow it, and an optical one is lower again by the exciton's binding. Where the gap is indirect, a value that isn't said to be direct or indirect may be the lowest direct gap.", "Measured: band gap 0.7 eV (300 K).", "Measured: density 4.65 g/cm³ (specific gravity).", "Measured: density 4.65 g/cm³ (monoclinic, X-ray density).", "Measured: formation enthalpy -342 kcal/mol for V2O4, or -2.47 eV/atom (298 K).", "Measured: formation enthalpy -718 kJ/mol, or -2.48 eV/atom (distorted TiO2 type).", "Measured: optical gap 0.6 eV (threshold of d-d transitions, optical absorption).", "Measured: optical gap 0.6 eV (monoclinic M1).", "Measured: volume 9.84 Å³/atom (diffraction).", "Measured: volume 9.79 Å³/atom (diffraction)."], "notes_on_the_results": {"notes": ["DFT reaches this structure both by itself and after a learned potential has taken the relaxation's first steps. No distortion of lower symmetry was looked for, except any that an order of spins or orbitals brings, so the crystal may be unstable against one.", "Through its 6 O, V shares edges with 2 V, and corners with 8 V (V–O–V 127 to 133°).", "The crystal lies 9 meV per atom above another structure of this formula, one from our own calculations in space group P2_1/c too but with its atoms arranged differently. That structure has a formation energy of −2.465 eV per atom and 9.8 Å³ per atom, and is listed with 12 atoms in its primitive cell. On its own mesh of k-points, that structure's gap is 0.6 eV in r²SCAN+U (a full calculation may find another magnetic order, and a gap that differs by about 1 eV).", "The relaxed crystal is itself among the listed phases, one from the Materials Project, and the Materials Project or the COD lists a sample in its space group.", "The magnetic order is undecided, since the lowest states are too close to rank with confidence.", "The gap depends on the order: in r²SCAN+U and on the same k-points, another state, with opposed spins and no net moment, has a gap that is 0.41 eV wider.", "Occupations of the d shells' natural orbitals, out of 1 for each spin, with U = 1 eV on V: V, majority 0.97, 0.38, 0.29, 0.25, 0.22 and minority 0.30, 0.28, 0.18, 0.16, 0.09.", "The electrons with a U may settle in several states, and this is the lowest that a search found in this cell.", "The band gap is indirect, from the zone-boundary point k = (0.5, 0, 0) to the zone-boundary point k = (0.5, 0.5, −0.5). Both edges of the gap belong to the majority spin. The least direct gap within one spin lies at a point near k = (0.06, 0.17, −0.5). Here k is in the reciprocal axes of the conventional cell."]}, "run_times": {"relaxation_and_ground_state": ["r²SCAN+U single point, 17 runs (12 atoms): from 5 s (72 k-points, spin-polarised) to 59 s (392 k-points, spin-polarised) on 4 vCPUs, summing to 5.6 min.", "r²SCAN+U single point, 14 runs (spin-polarised): from 8 s (12 atoms, 160 k-points, light settings) to 21 s (24 atoms, 90 k-points, light settings) on 16 vCPUs, summing to 2.7 min.", "r²SCAN+U search for the lowest filling of the orbitals, 3 runs (12 atoms, 24 k-points, spin-polarised, light settings): 13 s to 1.8 min each on 4 vCPUs (Intel Xeon), summing to 3.1 min.", "r²SCAN+U relaxation, 5 runs (spin-polarised): from 38 s (24 atoms, 105 k-points, 7 steps) to 3.6 min (12 atoms, 120 k-points, 12 steps) on 4 vCPUs, summing to 7.7 min.", "r²SCAN+U single point with band energies (12 atoms, 392 k-points, bands at 283 k-points, spin-polarised): 54 s on 4 vCPUs (Intel Xeon 6975P-C).", "r²SCAN+U single point with band energies (12 atoms, 392 k-points, bands at 34 k-points, spin-polarised): 8 s on 16 vCPUs (AMD EPYC).", "Together these used 1.9 vCPU-hours."]}}